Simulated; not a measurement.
{"formula": "YZrIr4", "space_group": "F-43m", "property": "electric field gradients and quadrupole couplings", "method": {"name": "r²SCAN", "program": "dft", "known_error": "These runs use's own PAW data, which differ from the ground state's."}, "notes": ["The gradients are for atoms at rest. Vzz is the tensor's principal value of largest size. A coupling is the size of eQVzz/h, for the isotope's tabulated quadrupole moment Q (Stone, IAEA, INDC(NDS)-0833, 2021).", "Spin–orbit coupling is left out, which can move the gradients at and beside Ir. In our tests it moved some heavy elements' by next to nothing, and Bi's in Bi₂Se₃ by over half."], "structure": {"cell": {"a": 7.46}, "sites": [["Y", "4a", 0, 0, 0], ["Zr", "4c", 0.25, 0.25, 0.25], ["Ir", "16e", 0.6251, 0.6251, 0.6251]], "relaxed_in": "r²SCAN", "starting_structure": "a calculated one from the Alexandria database"}, "values": {"sites": {"Y": {"Vzz_1e21_V_per_m2": 0.0}, "Zr": {"Vzz_1e21_V_per_m2": 0.0}, "Ir": {"Vzz_1e21_V_per_m2": -21.9, "asymmetry": 0.0, "Vzz_axis": "along ⟨111⟩", "isotope": "191Ir", "quadrupole_coupling_size_MHz": 432, "highest_NQR_line_MHz": 216}}}, "ground_state": {"method": "r²SCAN", "program": "dft", "energy_above_hull_meV_per_atom": 81, "magnetic_order": "none"}, "notes_on_the_results": {"notes": ["Among the atoms of Ir, Vzz lies along 4 different directions.", "By Löwdin's projections in the DFT code, Ir's d orbitals hold 7.96 electrons, and dxy + dx²−y² − (dxz + dyz)/2 − dz² is +0.21, with z along the axis of Vzz. These counts move charge from anions to cations, so they compare only between sites with like neighbours, and to about 0.03 electron. A positive imbalance makes Vzz more positive, but uneven p orbitals, which aren't counted, often outweigh it.", "The gradient at Ir is less sure than the known error says."]}, "run_times": {"this_property": ["r²SCAN single point with electric field gradients (6 atoms, 16×16×16 k-mesh): 25 s on 4 vCPUs (Intel Xeon).", "r²SCAN single point with electric field gradients on a coarser k-mesh as a check (6 atoms, 12×12×12 k-mesh): 9 s on 4 vCPUs (AMD EPYC).", "r²SCAN single point (6 atoms, 1,024 k-points): 22 s on 4 vCPUs (Intel Xeon).", "Together these used 3.7 vCPU-minutes."]}}